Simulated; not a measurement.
{"formula": "V5W2Cr2", "space_group": "P-1", "property": "electric field gradients and quadrupole couplings", "method": {"name": "r²SCAN", "program": "dft", "known_error": "In our tests on 74 crystals, none a known magnet or with a U, 83 quadrupole couplings lay typically 10% from the measured ones, but small ones can be far off, and in four salts with nearly degenerate d orbitals Fe's Mössbauer splittings were mostly 1.6 to 3 times too large."}, "notes": ["The gradients are for atoms at rest. Vzz is the tensor's principal value of largest size. A coupling is the size of eQVzz/h, for the isotope's tabulated quadrupole moment Q (Stone, IAEA, INDC(NDS)-0833, 2021). A site's number counts its element's sites in the structure's order.", "Spin–orbit coupling is left out, which can move the gradients at and beside W. In our tests it moved some heavy elements' by next to nothing, and Bi's in Bi₂Se₃ by over half.", "We haven't compared a gradient at W with measurement, so the known error doesn't cover it.", "The gradients are those of the magnetic state, whose order, uneven filling of the orbitals or slight distortion can give a site a gradient or an asymmetry that the structure's symmetry forbids. Where it makes a site's atoms differ, the largest is given. An NQR line leaves out the hyperfine field of that order, which would split it.", "The remaining notes are on the crystal's structure and ground state.", "r²SCAN puts the magnetic metals Cr, Fe and Co too low in energy beside many of their compounds, so one that has been made can seem unstable, most of all where that element is among its competing phases.", "r²SCAN can give a metal moments that are too large, or that the real one lacks, and can choose the wrong order."], "caution": "Some of these results are doubtful; see the notes after them.", "structure": {"cell": {"a": 2.639, "b": 6.548, "c": 7.316, "alpha": 100.55, "beta": 89.84, "gamma": 97.43}, "sites": [["V", "1a", 0, 0, 0], ["V", "2i", 0.1087, 0.3342, 0.5506], ["V", "2i", 0.4448, 0.3295, 0.227], ["W", "2i", 0.224, 0.6717, 0.1158], ["Cr", "2i", 0.3356, 0.9959, 0.6594]], "relaxed_in": "r²SCAN", "starting_structure": "a calculated one from the Alexandria database"}, "values": {"sites": {"V1": {"Vzz_1e21_V_per_m2": 1.23, "asymmetry": 0.65, "Vzz_axis": "at 74° to its shortest bond (to W)", "isotope": "51V", "quadrupole_coupling_size_MHz": 1.55, "highest_NQR_line_MHz": 0.317}, "V2": {"Vzz_1e21_V_per_m2": -0.5, "asymmetry": 0.32, "Vzz_axis": "at 53° to its shortest bond (to V)", "isotope": "51V", "quadrupole_coupling_size_MHz": 0.628, "highest_NQR_line_MHz": 0.133}, "V3": {"Vzz_1e21_V_per_m2": 0.62, "asymmetry": 0.64, "Vzz_axis": "at 71° to its shortest bond (to V)", "isotope": "51V", "quadrupole_coupling_size_MHz": 0.781, "highest_NQR_line_MHz": 0.16}, "W": {"Vzz_1e21_V_per_m2": -7.82, "asymmetry": 0.42}, "Cr": {"Vzz_1e21_V_per_m2": 0.55, "asymmetry": 0.29, "isotope": "53Cr", "quadrupole_coupling_size_MHz": 2.01, "highest_NQR_line_MHz": 1.02}}}, "ground_state": {"method": "r²SCAN", "program": "dft", "energy_above_hull_meV_per_atom": 57, "magnetic_order": "antiferromagnetic"}, "notes_on_the_results": {"notes": ["At V2, a coarser mesh of k-points changes the gradient by 8%.", "At V3, a coarser mesh of k-points changes the gradient by 8%.", "By Löwdin's projections, V1's d orbitals hold 3.97 electrons, and dxy + dx²−y² − (dxz + dyz)/2 − dz² is +0.05, with z along the axis of Vzz; V2's d orbitals hold 3.99 electrons, and dxy + dx²−y² − (dxz + dyz)/2 − dz² is −0.01, with z along the axis of Vzz; V3's d orbitals hold 3.98 electrons, and dxy + dx²−y² − (dxz + dyz)/2 − dz² is 0.00, with z along the axis of Vzz. These counts move charge from anions to cations, so they compare only between sites with like neighbours, and to about 0.03 electron. A positive imbalance makes Vzz more positive, but uneven p orbitals, which aren't counted, often outweigh it.", "At W and Cr, a coarser mesh of k-points may change the gradient by up to a quarter, or by 0.04 × 10²¹ V/m² where it is small."]}, "run_times": {"this_property": ["r²SCAN single point with electric field gradients, 2 runs (18 atoms, spin-polarised): 2.3 min (392 k-points) and 4.5 min (756 k-points) on 16 vCPUs (AMD EPYC).", "r²SCAN single point (18 atoms, 392 k-points, spin-polarised): 2.7 min on 16 vCPUs (AMD EPYC).", "Together these used 2.5 vCPU-hours."]}}